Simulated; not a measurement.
{"formula": "La4Zn3Ge", "space_group": "P4/mmm", "property": "electric field gradients and quadrupole couplings", "method": {"name": "r²SCAN", "program": "dft", "known_error": "In our tests on 74 crystals, 83 quadrupole couplings of various elements lay typically 10% from the measured ones, and within 25% four times in five, though small ones can be far off."}, "notes": ["The gradients are for atoms at rest. Vzz is the tensor's principal value of largest size. A coupling is the size of eQVzz/h, for the isotope's tabulated quadrupole moment Q (Stone, IAEA, INDC(NDS)-0833, 2021). A site's number counts its element's sites in the structure's order."], "caution": "Some of these results are doubtful; see the notes after them.", "structure": {"cell": {"a": 3.841, "c": 14.441}, "sites": [["La", "2g", 0, 0, 0.1251], ["La", "2g", 0, 0, 0.3883], ["Zn", "1c", 0.5, 0.5, 0], ["Zn", "2h", 0.5, 0.5, 0.2485], ["Ge", "1d", 0.5, 0.5, 0.5]], "relaxed_in": "r²SCAN", "starting_structure": "a calculated one from the Alexandria database"}, "values": {"sites": {"La1": {"Vzz_1e21_V_per_m2": 2.16, "asymmetry": 0.0, "Vzz_axis": "along c (towards a neighbouring La)", "isotope": "139La", "quadrupole_coupling_size_MHz": 10.8, "highest_NQR_line_MHz": 2.31}, "La2": {"Vzz_1e21_V_per_m2": 10.1, "asymmetry": 0.0, "Vzz_axis": "along c (towards a neighbouring La)", "isotope": "139La", "quadrupole_coupling_size_MHz": 50.1, "highest_NQR_line_MHz": 10.7}, "Zn1": {"Vzz_1e21_V_per_m2": -0.39, "asymmetry": 0.0, "isotope": "67Zn", "quadrupole_coupling_size_MHz": 1.14, "highest_NQR_line_MHz": 0.343}, "Zn2": {"Vzz_1e21_V_per_m2": 1.83, "asymmetry": 0.0, "isotope": "67Zn", "quadrupole_coupling_size_MHz": 5.41, "highest_NQR_line_MHz": 1.62}, "Ge": {"Vzz_1e21_V_per_m2": 5.53, "asymmetry": 0.0, "isotope": "73Ge", "quadrupole_coupling_size_MHz": 26.2, "highest_NQR_line_MHz": 4.37}}}, "ground_state": {"method": "r²SCAN", "program": "dft", "energy_above_hull_meV_per_atom": 90, "magnetic_order": "none"}, "notes_on_the_results": {"notes": ["At Zn1, Zn2 and Ge, a coarser mesh of k-points may change the gradient by up to a quarter, or by 0.04 × 10²¹ V/m² where it is small."]}, "run_times": {"this_property": ["r²SCAN single point with electric field gradients (8 atoms, 1,800 k-points): 16 s on 16 vCPUs (AMD EPYC).", "r²SCAN single point with electric field gradients (8 atoms, 864 k-points): 48 s on 4 vCPUs (Intel Xeon).", "Together these used 7.5 vCPU-minutes."]}}